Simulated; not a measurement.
{"formula": "Ba2CaMg2", "space_group": "P2_1/m", "property": "plasma frequency and Fermi velocity", "method": {"name": "r²SCAN", "program": "The DFT code and BoltzTraP2 26.3.1", "known_error": "In our tests on 28 metals, its plasma frequencies missed the measured ones by 13% in the median and were mostly too high, most of all in the magnets Fe and FeSn, at 1.7 and 2.6 times the measured."}, "notes": ["BoltzTraP2 interpolated the bands from 2710 irreducible k-points. The sums over the Fermi surface are at 300 K, without spin–orbit coupling. The plasma frequency is Drude's, unscreened. All electrons are taken to have one mean free path λ, which isn't calculated. Correlations that make electrons heavier are left out.", "These are the figures of the magnetic order that is given, and can change much with that order."], "caution": "The crystal's structure or ground state is in some doubt; see the notes after the results.", "structure": {"cell": {"a": 7.833, "b": 5.914, "c": 9.777, "beta": 108.65}, "sites": [["Ba", "2e", 0.113, 0.25, 0.3984], ["Ba", "2e", 0.14, 0.25, 0.9245], ["Ca", "2e", 0.562, 0.25, 0.7669], ["Mg", "2e", 0.5975, 0.25, 0.4328], ["Mg", "2e", 0.6156, 0.25, 0.1247]], "relaxed_in": "r²SCAN", "starting_structure": "a calculated one from the Alexandria database"}, "values": {"plasma_frequency_eV": 1.73, "rms_fermi_velocity_1e5_m_per_s": 2.7, "resistivity_times_mean_free_path_1e-16_ohm_m2": 48.6, "lowest_plasma_frequency_eV": 1.43, "highest_plasma_frequency_eV": 1.94, "resistivity_times_mean_free_path_along_best_axis_1e-16_ohm_m2": 38.7, "resistivity_times_mean_free_path_along_worst_axis_1e-16_ohm_m2": 66.9}, "ground_state": {"method": "r²SCAN", "program": "dft", "energy_above_hull_meV_per_atom": 64, "magnetic_order": "ferromagnetic"}, "notes_on_the_results": {"notes": ["The plasma frequency is 1.94 eV along b, 1.77 at 6° from c and 1.43 at 6° from the normal to the bc plane, with a root mean square of 1.73.", "The resistivity times λ is 38.7 × 10⁻¹⁶ Ω m² along b, 47.8 at 7° from c and 66.9 at 7° from the normal to the bc plane, with a harmonic mean of 48.6.", "The mean plasma frequency is 1.26 eV for the majority spin and 1.18 eV for the minority spin, which add in squares. In these sums the two spins have 0.42 and 0.25 states per eV and atom, with root-mean-square velocities of 2.51 and 2.99 × 10⁵ m/s. With one relaxation time, the current's spin polarisation is 7%, in favour of the majority spin.", "The remaining notes are on the crystal's structure and ground state.", "DFT often gives a metal weak moments that the real one lacks, so this one's may not be real."]}, "run_times": {"this_property": ["r²SCAN single point with band energies, 11 runs (10 atoms, 210 k-points, spin-polarised): from 50 s (bands at 53 k-points) to 1.8 min (bands at 903 k-points) on 16 vCPUs (AMD EPYC), summing to 14 min.", "BoltzTraP2, band interpolation and Boltzmann transport, 5 runs (10 atoms): from 4 s (16 bands, 53 irreducible k-points) to 62 s (17 bands, 2,710 irreducible k-points) on 4 vCPUs (AMD EPYC), summing to 86 s.", "Together these used 3.9 vCPU-hours."]}}